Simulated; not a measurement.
{"fragment": "CHCHCC", "formula": "C4H2", "face": "Ni₂Al₃(10-11)", "about": "Part of a network of reactions for the thermal atomic layer deposition of Ni2Al3 on itself. The slab was cut from the crystal at rev-vdW-DF2's lattice (a = 4.023, c = 4.895 Å), and is 8.5 Å thick, with its lowest 56% of atoms held and Al outermost. In rev-vdW-DF2 it had the lowest surface energy of 27 endings of 9 low-index faces that aren't polar, each in its smallest cell, at chemical potentials midway between those of the film's equilibria with its two neighbouring solids. In rev-vdW-DF2's tests of this slab with Cl, CO and an adatom, a finer k-mesh than the energies' moved an energy of adsorption by up to 0.01 eV (0.9%), a wider cell (where the site was the same) by 0.01 eV (0.9%), and more held layers by 0.04 eV (2.9%), where the percentages are of those energies' mean size.", "method": "Plane-wave PAW DFT. rev-vdW-DF2 made the structures and vibrations, from starts that learned potentials proposed, and r²SCAN+rVV10, optB88-vdW and RPBE are single points on those structures. optB88-vdW is close kin to rev-vdW-DF2, so their agreement shows little, and RPBE has no dispersion, so it binds large fragments too weakly. A star marks what is adsorbed. Each fragment is alone in its cell on a clean face, where a film that grows is crowded and rough. Energies are electronic, with no zero-point energy unless they say so. The slab is Al60Ni30, with its lowest 50 atoms held, in a cell of 1.21 nm² by 25 Å, with a dipole correction. Its k-mesh is 2×2 shifted for structures and 3×3 for energies, which are extrapolated from a Gaussian smearing of 0.2 eV. Each energy had a search for lower electronic states. rev-vdW-DF2's also tested for a magnet, and the other methods have spin only where it found one. Free molecules and solids were relaxed in rev-vdW-DF2 too, in cells and meshes of their own, and each method has one cutoff for them and the slab. Atoms count as bonded within 1.22 times the sum of their covalent radii plus 0.1 Å, and hollows of different stacking aren't told apart. Wavenumbers are with the slab held still, so by the reduced mass the stretch of a bond to one of its atoms is too low, by up to about half where that atom is much the lighter.", "search": "The learned potential PET-MAD relaxed 112 starts, which were made by docking it at random sites. It then tried 64 changes to the lowest. Another learned potential relaxed 144 more starts. DFT relaxed 4 of the proposed structures.", "known_errors": ["Against 9 binding energies of H, O and small molecules on Ru, Rh and Ir, derived from measurements, the mean absolute error was 0.33 eV (29% of the mean size) in rev-vdW-DF2, 0.49 (43%) in r²SCAN+rVV10, 0.33 (29%) in optB88-vdW and 0.29 (25%) in RPBE. In rev-vdW-DF2, all of them were too strong. RPBE's error is mostly that of NH₃ and two alkanes, which it binds too weakly or not at all. In rev-vdW-DF2, 7 differences between them of over 0.2 eV (0.61 on average) were 25% off, and 100% had the right sign. So rev-vdW-DF2 missed our pass mark (0.2 eV and 25%, with differences under 50% off and 85% right in sign). Trends between faces are barely tested. No measured case had a halogen, a precursor or a large ligand, or was on Mo or a compound.", "A random 75 early fragments were searched again, about three times as hard and from another seed. In rev-vdW-DF2 that found a state over 0.1 eV lower (3% of a mean formation energy) in 6 of them, by at most 0.8 eV. The larger ones among them had had about 50 to 65 starts on PET-MAD, where later ones have 112."], "first_starts_that_became_something_else_on_PET-MAD": {"cyclo[C(C)CHCH]*": 2, "cyclo[CCCHCH]*": 1, "CHCCC* + H*": 1}, "formation_energy_eV": {"reaction": "4 CH4(g) → CHCHCC* + 7 H2(g)", "rev-vdW-DF2": 4.76, "r²SCAN+rVV10": 5.34, "optB88-vdW": 4.63, "RPBE": 5.84, "range": "1.21 eV, 24% of their mean size (0.71 eV without RPBE)", "signs": "agree"}, "in_rev-vdW-DF2": {"bonded": "C to 3 Al; C to 2 Al (×2); C to 1 Al", "bonds_to_the_slab_Å": {"C1–Al(s)": [2.01, 2.02, 2.15], "C2–Al(s)": [2.0, 2.12], "C3–Al(s)": [2.47], "C5–Al(s)": [2.07, 2.08]}, "own_bonds_Å": {"C1–C2": 1.43, "C2–C3": 1.41, "C3–H4": 1.1, "C3–C5": 1.47, "C5–H6": 1.1}, "bader_charge_e": -3.83, "bader_charges_e": {"C1": -1.73, "C2": -0.84, "C3": -0.15, "H4": 0.03, "C5": -1.15, "H6": 0.01}, "work_function_eV": {"clean": 3.87, "with_it": 4.09}, "largest_move_of_a_slab_atom_Å": 0.44, "wavenumbers_cm-1": "204 246 334 348 401 453 514 518 651 716 765 894 1039 1122 1229 1358 2927 2962", "poses_and_their_eV_above_it_on_the_structures_mesh": [["C to 3 Al; C to 2 Al (×2); C to 1 Al", 0.0], ["C to 4 Al; C to 2 Al (×2); C to 1 Al", 0.12], ["C to 4 Al and 1 Ni; C to 2 Al (×2); C to 1 Al", 0.58]], "structure_Å": "C1 0.00 0.00 0.97; C2 -1.37 -0.02 1.40; C3 -2.24 -0.93 2.03; H4 -1.82 -1.60 2.81; C5 -3.69 -1.02 1.76; H6 -4.28 -1.31 2.65; Al(s) 1.53 -1.03 0.13; Al(s) 0.80 1.57 0.00; Al(s) -1.08 -1.53 -0.07; Al(s) -2.04 1.14 -0.08; Al(s) -3.89 -2.38 0.21; Al(s) -4.52 0.19 0.30"}, "run_times": ["a search for a fragment's poses with the learned potential PET-MAD (96 atoms): 594 s on 16 vCPUs (Intel Xeon).", "relaxations with a learned potential, and not DFT (96 atoms): 18 s on one shared H100.", "rev-vdW-DF2 relaxation of a slab, 5 runs (90 to 96 atoms): 31 to 149 s each on 16 vCPUs (AMD EPYC, Intel Xeon).", "rev-vdW-DF2 single point on a slab, with a search for lower electronic states, 3 runs (90 to 96 atoms): 43 to 650 s each on 16 vCPUs (Intel Xeon).", "r²SCAN+rVV10 single point on a slab, with a search for lower electronic states, 2 runs (90 to 96 atoms): 135 s each on 16 vCPUs (AMD EPYC).", "optB88-vdW single point on a slab, with a search for lower electronic states, 2 runs (90 to 96 atoms): 32 to 102 s each on 16 vCPUs (AMD EPYC, Intel Xeon).", "RPBE single point on a slab, with a search for lower electronic states, 2 runs (90 to 96 atoms): 37 to 42 s each on 16 vCPUs (AMD EPYC).", "rev-vdW-DF2 force constants of an adsorbate by finite differences in the DFT code (96 atoms): 1,677 s on 16 vCPUs (Intel Xeon)."]}